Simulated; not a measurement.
{"formula": "Tl3Ge2Br2Cl5", "space_group": "I4/mmm", "property": "band gap", "method": {"name": "HSE06, without phonons or spin–orbit coupling, but for the values that name the coupling", "program": "dft", "known_error": "In our tests on 150 semiconductors to which it gave 1 to 4 eV, HSE06 missed the measured gap by 0.3 eV on average, and was up to about 1 eV too narrow in ionic ones."}, "notes": ["The change that spin–orbit coupling makes to the gap is from HSE06 made self-consistent with it.", "If this is a halide perovskite, its gap with the coupling is far too narrow: in our tests by 0.5 eV with germanium, and in static cubic cells by 1.1 to 2.1 with tin and 1.5 with lead.", "Coordinates of k are in the reciprocal axes of the conventional cell."], "structure": {"cell": {"a": 5.135, "c": 26.6}, "sites": [["Tl", "2a", 0, 0, 0], ["Tl", "4e", 0, 0, 0.1788], ["Ge", "4e", 0, 0, 0.4022], ["Br", "4e", 0, 0, 0.2984], ["Cl", "2b", 0, 0, 0.5], ["Cl", "8g", 0, 0.5, 0.0934]], "relaxed_in": "r²SCAN+rVV10", "starting_structure": "a calculated one from the Alexandria database"}, "values": {"band_gap_eV": 1.72, "gap_type": "direct", "valence_top_at": "zone-boundary point k = (0.5, 0.5, 0)", "conduction_bottom_at": "zone-boundary point k = (0.5, 0.5, 0)", "least_direct_gap_eV": 1.72, "band_gap_with_spin_orbit_eV": 1.65, "least_direct_gap_with_spin_orbit_eV": 1.65}, "ground_state": {"method": "r²SCAN+rVV10", "program": "dft", "energy_above_hull_meV_per_atom": 46, "band_gap_eV": 1.31, "band_gap_with_spin_orbit_eV": 1.24, "magnetic_order": "none"}, "notes_on_the_results": {"notes": ["The valence bands are as high at the zone-boundary point k = (0.5, 0.5, 0.5), to within 0.01 eV."]}, "run_times": {"this_property": ["HSE06 single point with band energies, 2 runs (12 atoms, bands at 2 k-points): 18 s (25 k-points) and 31 s (49 k-points) on 16 vCPUs (Intel Xeon).", "HSE06+SOC single point with band energies (12 atoms, 25 k-points, bands at 2 k-points): 94 s on 32 vCPUs (Intel Xeon).", "Together these used 63 vCPU-minutes."]}}